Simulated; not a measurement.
{"material": "amorphous SiO₂/largely crystalline HfO₂ with an oxide layer of 75% Sc and 25% Bi", "family": "dipole layers between amorphous silica and largely crystalline hafnia", "design": {"dopant": "Bi", "codopant": "Sc", "share": 75}, "added_cations_1e14_per_cm2": {"Bi": 1.81, "Sc": 5.44}, "method": "Learned potentials made this structure. NEP89 quenched the two films, and PET-MAD relaxed them, and then, with every mass set to 25 u, melted the middle of the stack at 5000 K, held it at 3200 K for 4.5 ps, cooled it to 1400 K in 9 ps and then to 100 K, and relaxed it. r²SCAN at 500 eV (PAW, Γ point, dipole correction) then relaxed it for up to 12 steps, towards 0.12 eV/Å. Atoms tagged 0 stayed where the potentials put them, and those tagged 2 moved as one body. The undoped stacks' and crystalline oxides' values were calculated beforehand in the DFT code, with the same PAW files. A threshold shift is the vacuum step of a blank, which is the same stack with a layer of HfO₂, less this stack's.", "check_against_measurements": "This method missed its check: for six elements, differences between mean shifts were 0.32 V off, where 0.25 was allowed and predicting no change gives 0.44. That supports a large change's direction, and not its size. The other quantities are unchecked. No measured shift was compared for Bi. Measured with Sc alone, in other stacks: −0.05 V for a whole film of its oxide, with fixed charge taken out (Adachi et al., ECS Transactions 11(4), 157, 2007).", "limits": "There is no silicon channel, gate metal or fixed charge, and the layer was put at the interface by hand. The potentials have no explicit long-range electrostatics. PET-MAD's energies favour large dipoles more than r²SCAN's do, so it probably exaggerates differences between layers. The slab's free faces can set its gap. The melt's height is fixed by an assumed volume for each oxide, which the added thickness mostly repeats.", "note": "This is one small glass. Its step scatters from glass to glass by 0.6 to 1.2 V, depending on the layer, so only the mean of many is a prediction. A state's shares are as the DFT code divides it among the atoms, and another division would give other shares.", "zero_of_the_shifts": "The blank only adds HfO₂ to HfO₂, which should shift nothing, yet its vacuum step lies 0.26 ± 0.05 V from that of the stack with no layer, for an unknown cause. So the zero of these shifts is unsure by about that much, and those from the blank were mostly more negative than the measured ones.", "threshold_shift_of_all_cells_V": {"mean": -0.292, "standard_error": 0.066, "cells": 126, "mean_from_the_stack_with_no_layer": -0.022}, "r2SCAN": {"vacuum_step_hafnia_less_silica_eV": -1.124, "slab_gap_eV": 4.073, "highest_filled_state_shares": {"Si": 0.01, "O": 0.86, "Hf": 0.02, "Sc": 0.02, "Bi": 0.09}, "lowest_empty_state_shares": {"Si": 0.02, "O": 0.22, "Hf": 0.0, "Sc": 0.75, "Bi": 0.02}, "threshold_shift_V": -0.851, "largest_force_left_eV_per_angstrom": 0.11, "dopants": {"Bi": {"effective_coordination_number": 3.53, "oxygen_bond_angstrom": 2.199, "share_of_its_oxygens_on_Si": 0.5, "share_of_its_oxygens_on_Hf": 0.25}, "Sc": {"effective_coordination_number": 4.56, "oxygen_bond_angstrom": 2.079, "share_of_its_oxygens_on_Si": 0.44, "share_of_its_oxygens_on_Hf": 0.52}}, "Si_O_Si_bridges": 42, "oxygens_on_one_Si": 12, "O_O_bonds": 0}, "structure_from_the_learned_potentials": {"cell_angstrom": [10.5, 10.5, 29.0], "elements": "Si Si O O O Si O Si Si O O Si O O Si O O O O O O Si O O Si Si Si Si O O O Si O O O O Si O Si O O O O O Si O O O Si O O Si O Si O O Si O O O Si O Si O O O O O Si O Si O O O O Hf O Hf O Hf O O Hf O Hf Hf O O Hf O O O Hf O Hf O Hf O O O Hf O Hf O Hf Hf O Hf O O O O O O O O O O O O Hf O O O O Hf Hf O O Hf O O O Hf Hf Hf O Hf O O Hf O O O O Sc O O O O Bi O O Sc O O Sc O Sc Sc Sc O Bi O", "tags": "01101100010001111011011010111101100111011111110010010011101000001100010021211111222212222112121221111122111221211121212122121212122221222111221111111111111111111111", "positions_angstrom": [[5.265, 9.789, 6.246], [5.322, 8.007, 13.882], [4.517, 3.283, 13.598], [4.364, 3.748, 6.651], [6.652, 6.717, 10.318], [1.233, 6.747, 12.615], [2.082, 4.79, 7.302], [4.171, 7.804, 8.26], [0.012, 1.104, 6.973], [0.738, 9.481, 10.918], [4.382, 6.175, 7.979], [0.307, 8.926, 5.982], [2.952, 1.602, 7.456], [6.319, 1.611, 12.887], [9.175, 10.265, 13.306], [2.793, 4.154, 15.496], [2.58, 6.818, 11.684], [5.263, 8.869, 7.624], [5.719, 3.146, 10.982], [5.198, 9.691, 13.879], [6.665, 4.502, 8.772], [2.017, 10.405, 11.248], [1.798, 2.927, 9.19], [0.81, 10.486, 6.085], [6.245, 0.466, 13.993], [8.231, 9.89, 6.218], [10.023, 8.459, 11.144], [3.667, 7.967, 11.402], [1.033, 5.314, 13.29], [10.26, 3.195, 11.229], [0.596, 0.721, 8.471], [9.379, 3.807, 10.008], [8.561, 5.169, 10.442], [3.448, 6.298, 5.61], [4.139, 8.991, 5.32], [3.143, 9.437, 11.904], [0.133, 2.099, 12.385], [8.117, 2.729, 9.678], [2.056, 1.378, 8.789], [10.482, 6.98, 11.571], [9.355, 1.073, 12.392], [10.361, 10.131, 14.399], [5.002, 7.595, 12.305], [6.862, 7.449, 13.957], [7.495, 5.808, 9.298], [1.477, 1.212, 12.037], [1.498, 8.148, 5.19], [10.365, 4.466, 8.778], [5.816, 3.177, 12.62], [6.758, 9.815, 5.56], [2.825, 8.132, 7.401], [6.462, 3.093, 9.536], [8.307, 6.558, 8.071], [2.994, 7.885, 5.793], [4.022, 8.047, 9.837], [2.744, 0.465, 9.905], [4.004, 3.08, 15.177], [8.932, 0.849, 6.61], [7.77, 10.352, 14.18], [9.318, 9.075, 5.292], [3.603, 5.219, 6.871], [0.397, 2.699, 6.863], [4.455, 2.186, 7.258], [5.073, 0.924, 6.421], [3.428, 1.543, 15.37], [9.2, 8.317, 9.79], [5.297, 2.321, 8.657], [10.45, 8.149, 7.4], [1.056, 3.74, 7.971], [1.689, 6.532, 15.997], [9.045, 8.014, 8.229], [8.076, 9.159, 7.651], [2.11, 5.727, 23.75], [6.028, 9.082, 16.4], [9.106, 5.727, 23.746], [9.204, 8.681, 18.551], [0.231, 4.718, 18.107], [3.868, 6.089, 19.672], [3.795, 4.882, 18.073], [7.27, 0.878, 19.791], [9.099, 2.917, 23.806], [2.104, 0.476, 23.756], [0.357, 1.768, 23.384], [0.36, 0.515, 21.8], [9.146, 3.354, 18.396], [9.112, 9.606, 22.286], [9.11, 0.478, 23.758], [0.356, 3.241, 21.998], [3.858, 7.016, 23.382], [7.192, 1.981, 17.927], [5.666, 7.145, 19.787], [5.607, 8.166, 23.809], [7.372, 5.933, 19.603], [5.603, 0.476, 23.742], [2.095, 8.733, 18.334], [7.365, 0.509, 21.8], [2.108, 4.354, 22.279], [9.089, 4.562, 20.102], [2.095, 4.692, 20.142], [2.179, 9.896, 20.044], [5.524, 3.397, 18.222], [5.591, 9.896, 20.118], [9.103, 4.352, 22.28], [7.344, 5.763, 21.8], [0.385, 6.046, 19.624], [3.85, 0.881, 19.695], [0.362, 7.564, 18.072], [5.6, 4.356, 22.283], [2.11, 2.918, 23.807], [9.1, 7.102, 19.878], [2.108, 8.169, 23.808], [7.424, 9.978, 18.357], [9.167, 9.892, 20.194], [5.601, 1.984, 19.902], [7.362, 8.487, 21.997], [2.106, 1.933, 20.045], [5.603, 5.724, 23.761], [9.062, 1.923, 19.814], [3.846, 0.507, 21.795], [2.135, 7.189, 19.782], [5.608, 9.598, 22.279], [5.6, 2.917, 23.807], [4.015, 10.077, 18.061], [3.859, 8.483, 21.989], [7.449, 7.37, 17.936], [3.852, 1.767, 23.376], [7.636, 0.422, 16.532], [3.855, 3.231, 21.981], [7.428, 4.554, 18.092], [7.357, 7.016, 23.384], [0.36, 8.487, 21.987], [0.362, 5.764, 21.795], [7.35, 3.237, 21.988], [0.395, 0.854, 19.7], [0.36, 7.02, 23.378], [2.109, 9.604, 22.281], [3.862, 5.76, 21.798], [5.64, 8.653, 18.388], [9.488, 6.771, 15.32], [3.892, 7.499, 17.934], [7.353, 1.77, 23.378], [9.113, 8.166, 23.81], [9.007, 8.99, 12.318], [5.19, 3.582, 16.193], [1.22, 7.96, 13.654], [3.53, 5.988, 16.243], [5.99, 1.022, 15.483], [0.46, 2.245, 18.114], [0.348, 10.03, 18.209], [3.788, 2.286, 18.193], [0.423, 4.989, 15.247], [5.59, 4.634, 20.018], [0.323, 2.625, 13.902], [7.772, 7.626, 15.883], [9.118, 1.723, 16.236], [6.74, 4.489, 12.877], [2.115, 3.396, 18.595], [4.371, 7.299, 14.933], [0.551, 8.234, 15.442], [4.031, 10.228, 15.988], [7.074, 6.258, 12.179], [8.907, 9.173, 16.462], [0.622, 1.296, 15.649], [2.182, 9.344, 16.285]]}, "structure_after_r2SCAN": {"cell_angstrom": [10.5, 10.5, 29.0], "elements": "Si Si O O O Si O Si Si O O Si O O Si O O O O O O Si O O Si Si Si Si O O O Si O O O O Si O Si O O O O O Si O O O Si O O Si O Si O O Si O O O Si O Si O O O O O Si O Si O O O O Hf O Hf O Hf O O Hf O Hf Hf O O Hf O O O Hf O Hf O Hf O O O Hf O Hf O Hf Hf O Hf O O O O O O O O O O O O Hf O O O O Hf Hf O O Hf O O O Hf Hf Hf O Hf O O Hf O O O O Sc O O O O Bi O O Sc O O Sc O Sc Sc Sc O Bi O", "tags": "01101100010001111011011010111101100111011111110010010011101000001100010021211111222212222112121221111122111221211121212122121212122221222111221111111111111111111111", "positions_angstrom": [[5.265, 9.789, 6.246], [5.557, 8.132, 13.81], [4.61, 3.337, 13.529], [4.364, 3.748, 6.651], [6.668, 6.747, 10.261], [1.411, 6.726, 12.541], [2.082, 4.79, 7.302], [4.171, 7.804, 8.26], [0.012, 1.104, 6.973], [0.882, 9.471, 10.861], [4.382, 6.175, 7.979], [0.307, 8.926, 5.982], [2.952, 1.602, 7.456], [6.534, 1.736, 12.808], [9.41, 10.258, 13.228], [2.959, 4.144, 15.56], [2.81, 6.809, 11.702], [5.263, 8.869, 7.624], [5.726, 3.212, 10.952], [5.454, 9.808, 13.757], [6.665, 4.502, 8.772], [2.145, 10.409, 11.212], [1.799, 2.924, 9.187], [0.81, 10.486, 6.085], [6.498, 0.578, 13.895], [8.231, 9.89, 6.218], [10.186, 8.427, 11.086], [3.823, 8.008, 11.399], [1.213, 5.293, 13.213], [10.311, 3.222, 11.196], [0.596, 0.721, 8.471], [9.39, 3.812, 10.001], [8.568, 5.18, 10.433], [3.448, 6.298, 5.61], [4.139, 8.991, 5.32], [3.282, 9.474, 11.897], [0.274, 2.123, 12.316], [8.127, 2.736, 9.673], [2.056, 1.378, 8.789], [10.704, 6.95, 11.441], [9.542, 1.048, 12.286], [10.616, 10.165, 14.291], [5.199, 7.692, 12.254], [7.07, 7.522, 13.881], [7.498, 5.802, 9.278], [1.625, 1.245, 11.964], [1.498, 8.148, 5.19], [10.365, 4.466, 8.778], [5.915, 3.26, 12.57], [6.758, 9.815, 5.56], [2.825, 8.132, 7.401], [6.471, 3.093, 9.52], [8.307, 6.558, 8.071], [2.994, 7.885, 5.793], [4.081, 8.086, 9.821], [2.821, 0.455, 9.841], [4.2, 3.137, 15.135], [8.932, 0.849, 6.61], [8.004, 10.421, 14.089], [9.318, 9.075, 5.292], [3.603, 5.219, 6.871], [0.397, 2.699, 6.863], [4.455, 2.186, 7.258], [5.073, 0.924, 6.421], [3.682, 1.583, 15.298], [9.271, 8.307, 9.787], [5.297, 2.321, 8.657], [10.45, 8.149, 7.4], [1.056, 3.74, 7.971], [1.95, 6.57, 15.862], [9.045, 8.014, 8.229], [8.076, 9.159, 7.651], [2.44, 5.932, 23.581], [6.336, 9.192, 16.262], [9.436, 5.931, 23.578], [9.524, 8.85, 18.407], [0.538, 4.898, 17.951], [4.186, 6.261, 19.519], [4.133, 5.035, 17.934], [7.58, 1.059, 19.625], [9.429, 3.122, 23.637], [2.434, 0.681, 23.587], [0.687, 1.973, 23.215], [0.69, 0.719, 21.632], [9.463, 3.534, 18.234], [9.442, 9.81, 22.118], [9.44, 0.682, 23.589], [0.686, 3.446, 21.829], [4.188, 7.221, 23.214], [7.467, 2.126, 17.763], [5.98, 7.331, 19.671], [5.937, 8.371, 23.641], [7.69, 6.104, 19.448], [5.933, 0.681, 23.574], [2.418, 8.899, 18.202], [7.695, 0.714, 21.631], [2.438, 4.559, 22.11], [9.412, 4.752, 19.933], [2.421, 4.878, 19.958], [2.494, 10.091, 19.888], [5.85, 3.552, 18.074], [5.905, 10.089, 19.954], [9.433, 4.556, 22.112], [7.674, 5.968, 21.632], [0.71, 6.224, 19.462], [4.164, 1.059, 19.529], [0.684, 7.731, 17.904], [5.93, 4.561, 22.114], [2.44, 3.123, 23.638], [9.424, 7.285, 19.724], [2.438, 8.373, 23.64], [7.732, 10.121, 18.22], [9.496, 10.088, 20.024], [5.915, 2.173, 19.76], [7.692, 8.692, 21.829], [2.421, 2.125, 19.852], [5.933, 5.929, 23.592], [9.378, 2.109, 19.638], [4.176, 0.712, 21.626], [2.452, 7.379, 19.637], [5.938, 9.803, 22.11], [5.93, 3.121, 23.638], [4.308, 10.21, 17.91], [4.189, 8.688, 21.821], [7.736, 7.515, 17.82], [4.182, 1.972, 23.208], [7.911, 0.537, 16.39], [4.185, 3.436, 21.813], [7.744, 4.714, 17.929], [7.687, 7.221, 23.216], [0.69, 8.692, 21.819], [0.692, 5.969, 21.627], [7.68, 3.441, 21.819], [0.716, 1.043, 19.528], [0.69, 7.225, 23.21], [2.439, 9.809, 22.112], [4.192, 5.965, 21.63], [5.948, 8.806, 18.264], [9.734, 6.823, 15.276], [4.204, 7.634, 17.791], [7.683, 1.975, 23.21], [9.443, 8.371, 23.641], [9.214, 8.943, 12.301], [5.439, 3.732, 16.033], [1.359, 7.956, 13.552], [3.793, 6.079, 16.134], [6.255, 1.146, 15.376], [0.775, 2.419, 17.917], [0.67, 10.205, 18.042], [4.122, 2.438, 18.028], [0.641, 5.033, 15.191], [5.921, 4.818, 19.854], [0.482, 2.654, 13.822], [8.041, 7.731, 15.781], [9.405, 1.802, 16.114], [6.831, 4.574, 12.823], [2.447, 3.57, 18.38], [4.575, 7.492, 14.871], [0.8, 8.279, 15.375], [4.304, 10.264, 15.84], [7.174, 6.326, 12.104], [9.198, 9.276, 16.331], [0.891, 1.339, 15.543], [2.464, 9.407, 16.14]]}, "run_times": ["melt and quench of 2 cells with the learned potential PET-MAD, 64 runs (164 atoms): 3,296 to 5,388 s each on 4 vCPUs (AMD EPYC).", "r²SCAN relaxation, 126 runs (164 atoms): 92 to 1,962 s each on 16 vCPUs (AMD EPYC, Intel Xeon).", "HSE06 single point, 4 runs (164 atoms): 405 to 858 s each on 16 vCPUs (AMD EPYC, Intel Xeon)."]}